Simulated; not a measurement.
{"formula": "Bi4Te3S3", "space_group": "R3m", "property": "Seebeck coefficient against doping and temperature", "of": {"carriers": "electrons"}, "method": {"name": "Boltzmann equation at a constant relaxation time, on r²SCAN's bands with spin–orbit coupling and without rVV10", "program": "The DFT code and BoltzTraP2 26.3.1", "known_error": "In our tests on six undoped semimetals at 300 K, it had the wrong sign in four, and missed the measured coefficients by 9 to 177 μV/K. In later tests with the DFT code on ScAs and WSi₂, whose bands overlap by over 1 eV, it had the right signs, and missed their small coefficients by up to 7 μV/K. In our tests on 18 doped crystals with gaps under 1 eV in r²SCAN, it missed 76 measured coefficients by 24 μV/K in the median, and nine in ten by under 100. Our checks add no k-points between the lines that a note describes, so a value can occasionally be off by several times what they show, above all where many bands cross near an edge, as in a supercell."}, "notes": ["Each mass is that of one parabolic band with as many electrons and the same conductivity or Seebeck coefficient. Those are of the electrons alone, and count the undoped crystal's own among them.", "While one sign of carrier conducts, the coefficient depends on how the relaxation time changes with energy, and not on its length. The second set of values has scattering in proportion to the density of states, which in doped crystals missed measurements by more, nearly always falling short, and sometimes had the wrong sign.", "Doping only moves the Fermi level in the static crystal's bands, which is crude at 10²¹ per cm³. Phonon drag and polarons are left out, and whether the crystal can be so doped or so heated isn't calculated.", "The remaining notes are on the crystal's structure and ground state.", "Without spin–orbit coupling, the gap in r²SCAN+rVV10 of a compound of Pb, Bi or Po can be far wider than the real one, as it is in PbTe and Bi₂Te₃.", "With spin–orbit coupling a gap in r²SCAN+rVV10 is usually too narrow, so it needn't be nearer the real one than the gap without."], "caution": "Some of these results are doubtful; see the notes after them.", "values": {"net_doping_per_cm3": [1e+18, 1e+19, 1e+20, 1e+21], "seebeck_coefficient_microvolt_per_K": {"300 K": [2, -78, -51, null], "600 K": [8, -14, -83, null], "900 K": [-6, -16, -84, null]}, "seebeck_coefficient_with_scattering_by_density_of_states_microvolt_per_K": {"300 K": [-78, -84, -52, null], "600 K": [-89, -93, -78, null], "900 K": [-102, -102, -85, null]}, "seebeck_coefficient_by_axis_microvolt_per_K": {"a": {"300 K": [1, -83, -52, null], "600 K": [-1, -23, -86, null], "900 K": [-18, -28, -88, null]}, "c": {"300 K": [5, -33, null, null], "600 K": [122, 111, null, null], "900 K": [186, 181, 96, null]}}, "conductivity_over_relaxation_time_1e18_per_ohm_m_s": {"300 K": [0.77, 0.96, 3.7, null], "600 K": [2.0, 2.1, 4.0, null], "900 K": [3.4, 3.4, 4.7, null]}, "conductivity_over_relaxation_time_by_axis_1e18_per_ohm_m_s": {"a": {"300 K": [1.0, 1.3, 5.4, null], "600 K": [2.8, 2.9, 5.8, null], "900 K": [4.8, 4.9, 6.8, null]}, "c": {"300 K": [0.27, 0.31, null, null], "600 K": [0.45, 0.42, null, null], "900 K": [0.6, 0.57, 0.36, null]}}, "undoped_seebeck_coefficient_microvolt_per_K": {"300 K": 15, "600 K": 10, "900 K": -5}, "undoped_seebeck_coefficient_with_scattering_by_density_of_states_microvolt_per_K": {"300 K": -74, "600 K": -88, "900 K": -102}, "undoped_seebeck_coefficient_by_axis_microvolt_per_K": {"a": {"300 K": 15, "600 K": 1, "900 K": -17}, "c": {"300 K": 13, "600 K": 123, "900 K": 186}}, "undoped_conductivity_over_relaxation_time_1e18_per_ohm_m_s": {"300 K": 0.77, "600 K": 2.0, "900 K": 3.4}, "undoped_conductivity_over_relaxation_time_by_axis_1e18_per_ohm_m_s": {"a": {"300 K": 1.0, "600 K": 2.8, "900 K": 4.8}, "c": {"300 K": 0.26, "600 K": 0.45, "900 K": 0.6}}, "undoped_carriers_of_each_sign_per_cm3": {"300 K": 5.9e+18, "600 K": 2.6e+19, "900 K": 5.4e+19}, "fermi_level_above_the_conduction_band_bottom_eV": {"300 K": [0.0, 0.02, 0.15, null], "600 K": [0.02, 0.03, 0.15, null], "900 K": [0.05, 0.06, 0.15, null]}, "conductivity_mass_in_electron_masses": {"300 K": [0.39, 0.43, 0.77, null], "600 K": [0.61, 0.63, 0.74, null], "900 K": [0.71, 0.71, 0.75, null]}, "seebeck_mass_in_electron_masses": {"300 K": [0.35, 0.35, 0.37, null], "600 K": [0.35, 0.35, 0.36, null], "900 K": [0.36, 0.36, 0.37, null]}, "highest_power_factor_over_relaxation_time_1e10_W_per_m_K2_s": {"300 K": 1.1, "600 K": 3.4, "900 K": 8.2}, "doping_at_that_power_factor_per_cm3": {"300 K": 3e+19, "600 K": 5e+20, "900 K": 5e+20}, "seebeck_coefficient_at_that_power_factor_microvolt_per_K": {"300 K": -87, "600 K": -46, "900 K": -70}, "gap_of_these_bands_eV": 0.04}, "structure": {"cell": {"a": 4.197, "c": 59.633}, "sites": [["Bi", "3a", 0, 0, 0], ["Bi", "3a", 0, 0, 0.1013], ["Bi", "3a", 0, 0, 0.4937], ["Bi", "3a", 0, 0, 0.6072], ["Te", "3a", 0, 0, 0.1907], ["Te", "3a", 0, 0, 0.4046], ["Te", "3a", 0, 0, 0.9103], ["S", "3a", 0, 0, 0.3038], ["S", "3a", 0, 0, 0.689], ["S", "3a", 0, 0, 0.7979]], "relaxed_in": "r²SCAN+rVV10", "starting_structure": "a calculated one from the Materials Project"}, "ground_state": {"method": "r²SCAN+rVV10", "program": "dft", "energy_above_hull_meV_per_atom": 14, "magnetic_order": "none"}, "notes_on_the_results": {"notes": ["The undoped crystal's own electrons and holes change the coefficient by 10 μV/K or more up to 10¹⁹ per cm³ at 300 K, up to 10²⁰ at 600 K and up to 10²⁰ at 900 K, and the second set's often at heavier doping and lower temperature too. Those values, of which some even have their sign reversed, hang on the gap, and on giving electrons and holes the same relaxation time. r²SCAN usually makes a gap too narrow. HSE06 gives these bands a gap of 0.03 eV.", "The bands have a gap of 0.04 eV, against a gap of 0.56 eV without spin–orbit coupling. A narrow gap or an overlap can change much with the method, and these results with it.", "The sums count the calculated bands' states within 1.2 eV of the band edges, with BoltzTraP2's limit on the Fermi function's argument (fd._FD_XMAX) set to 60. For the second set, our script finds the mean squared velocity at each energy in bins of 0.005 meV, on up to eight randomly shifted k-meshes.", "BoltzTraP2 interpolated the bands from 643 k-points that symmetry leaves distinct, and misses further points near the edges by about 2 meV. The crystal's lattice planes lie up to 19.9 Å apart, so each k-point near a band edge was put on a line of 16 across the zone, at right angles to those planes. As a check, the sums were repeated with lines of half as many, and with a Fourier series that is smoother from one line to the next, and on a coarser mesh of the interpolated bands, each time with other random shifts. That changes the given tables of Seebeck coefficients and conductivities by 5% or less, with a coefficient's size taken as at least 86 μV/K and at most 500. Any that it changes by over 5%, or doesn't give, is null, as is an axis's coefficient wherever its conductivity is. So is any mass or power factor that rests on one, or itself changes by over 10%, or whose best doping isn't settled.", "The undoped values hang on the gap, and the coefficient above all on the assumption that electrons and holes have the same relaxation time. At 300 and 600 K the two sets disagree even in its sign, so the bands alone don't settle it.", "A Seebeck coefficient is also null where the Fermi level would lie over 0.5 eV beyond the gap, which wasn't calculated.", "The values without an axis are for grains of all orientations side by side. It can conduct under 5% as well along c as it does at best, so the coefficient there is of little use, and a few carriers of the other sign can set it.", "The highest power factor is sought among the dopings of 10¹⁷ to 10²¹ per cm³ that give the coefficient the carriers' own sign, and leave the Fermi level within 0.5 eV of the gap. At 600 and 900 K it is still rising at one of those limits. At 300, 600 and 900 K its coefficient is under 100 μV/K in size, so the carriers' own conduction of heat would leave a poor thermoelectric."]}, "run_times": {"this_property": ["r²SCAN single point, 2 runs (10 atoms): 12 s (49 k-points) and 20 s (169 k-points) on 4 vCPUs (AMD EPYC).", "r²SCAN single point with band energies, 3 runs (10 atoms, 100 k-points): from 13 s (bands at 7 k-points) to 35 s (bands at 55 k-points) on 4 vCPUs (AMD EPYC), summing to 70 s.", "r²SCAN+SOC single point with band energies, 7 runs (10 atoms, 100 k-points): from 19 s (bands at 8 k-points) to 3.9 min (bands at 187 k-points) on 16 vCPUs, summing to 10 min.", "BoltzTraP2, band interpolation and Boltzmann transport, 4 runs (10 atoms, 20 bands): from 59 s to 2.0 min (both of those: 643 irreducible k-points) on 4 vCPUs, summing to 5.7 min.", "Together these used 3.2 vCPU-hours."]}}